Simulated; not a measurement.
{"formula": "K3CmSi2O7", "space_group": "P6_3/mmc", "property": "refractive index and optical absorption", "method": {"name": "r²SCAN by independent particles, moved to HSE06's gap, without excitons, local fields, phonons or spin–orbit coupling", "program": "dft", "known_error": "We have no test on magnets, and in our tests on 54 other crystals with direct gaps over 1.2 eV, it missed the refractive index measured below the gap by 3% on average."}, "notes": ["In a magnet one shift for all transitions is crude, and those within an ion's own shell, which colour many such crystals, are missing. If p, d or f levels of Cm form a band edge, spin–orbit coupling mixes them, which can brighten a weak or forbidden transition, though not one that parity forbids, and can shrink the spread between polarisations. r²SCAN misplaces the f levels of Cm, so the transitions from or to them are unreliable.", "Spin–orbit coupling, which is left out, narrows the band gap by an estimated 0.52 eV, and may move the onsets by as much.", "The onsets share the error of HSE06's gap. We have no test on such magnets, and in our tests on four magnetic dioxides of actinides HSE06 missed the measured gap by 0.3 eV on average.", "The remaining notes are on the crystal's structure and ground state.", "Nearly all the compounds of Cm from which the hull is built are copies of like elements' compounds, so a missing competing phase is likelier than usual.", "The gap in r²SCAN is typically 20 to 30% too narrow, by our tests.", "With spin–orbit coupling a gap in r²SCAN is usually too narrow, so it needn't be nearer the real one than the gap without.", "r²SCAN can choose the wrong magnetic order, or give one to a crystal that really has none."], "caution": "The crystal's structure or ground state is in some doubt; see the notes after the results.", "values": {"refractive_index_at_long_wavelengths": 1.61, "electronic_permittivity": 2.6, "refractive_index_at_589_nm": 1.63, "birefringence_at_long_wavelengths": 0.005, "birefringence_at_589_nm": 0.006, "abbe_number": 59, "onset_of_direct_absorption_at_1_per_μm_eV": 5.59, "onset_above_band_gap_eV": 0.99, "onset_of_direct_absorption_at_10_per_μm_eV": 7.11, "direct_absorption_at_589_nm_per_μm": 0, "efficiency_of_an_ideal_solar_cell_0.5_μm_thick_by_direct_absorption_percent": 0.0}, "structure": {"cell": {"a": 5.867, "c": 14.349}, "sites": [["K", "2b", 0, 0, 0.25], ["K", "4f", "1/3", "2/3", 0.5863], ["Cm", "2a", 0, 0, 0], ["Si", "4f", "1/3", "2/3", 0.1353], ["O", "2c", "1/3", "2/3", 0.25], ["O", "12k", 0.1819, 0.3638, 0.0993]], "relaxed_in": "r²SCAN", "starting_structure": "a guess, made by putting other elements into another crystal's structure, with its cell estimated from like compounds, by learned potentials and a fit to DFT's volumes"}, "ground_state": {"method": "r²SCAN", "program": "dft", "energy_above_hull_meV_per_atom": 9, "magnetic_order": "ferromagnetic", "kind_of_order_is_decided_in_this_method": false}, "notes_on_the_results": {"notes": ["Every transition is moved up by 1.52 eV, which makes the least direct gap 4.77 eV, as in HSE06. The band gap in HSE06 is 4.60 eV, and without phonons nothing is absorbed between the two.", "The transition across r²SCAN's least direct gap, at Γ, is weak: its Kane energy 2|p|²/m is 0.22 eV, as a mean over polarisations (0.33 across c and 0.00 along c). That is summed over the 4 transitions within about 0.03 eV of the lowest. The first transition at that point whose mean Kane energy is 1 eV or more lies 2.28 eV higher.", "Direct absorption that is under 1 per μm, but can still matter in a thick piece, begins at the least direct gap of 4.77 eV.", "Some polarisation reaches 1 per μm at 5.01 eV, and at 5.93 eV all of them do, a spread of 0.92 eV. By axis, it is first reached at 5.93 eV across c and 5.01 eV along c.", "Up to 12 eV, the mean ε₂, smoothed by 0.1 eV, has peaks of 2.2 at 7.6 eV and 2.9 at 10.8 eV.", "The remaining notes are on the crystal's structure and ground state.", "The crystal lies 9 meV per atom above another structure of this formula, one built by analogy with a form of K₃GdSi₂O₇, in space group P6_3/mcm.", "The magnetic order is undecided, since the lowest states are too close to rank with confidence.", "The gap depends on the order: in r²SCAN and on the same k-points, another state, with opposed spins and no net moment, has a gap that is 0.05 eV wider."]}, "run_times": {"this_property": ["HSE06 single point with band energies (26 atoms, 32 k-points, bands at 2 k-points, spin-polarised): 5.2 min on 16 vCPUs (Intel Xeon).", "r²SCAN single point with independent-particle optics, 2 runs (26 atoms, 192 k-points, spin-polarised): 71 s (1 k-point for the optics, 68 empty bands) and 21 min (111 empty bands, k·p interpolation between the k-points) on 16 vCPUs (Intel Xeon).", "Together these used 7.4 vCPU-hours."]}}